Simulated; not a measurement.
{"fragment": "SiH3N(CH3)2", "formula": "SiC2H9N", "covered_by": "Ni*, 9 in the cell, or 7.8 a nm²", "face": "NiSi(111)", "about": "Part of a network of reactions for the thermal atomic layer deposition of NiSi on itself. The slab was cut from the crystal at rev-vdW-DF2's lattice (a = 5.156, b = 3.364, c = 5.600 Å), and is 8.2 Å thick, with its lowest 57% of atoms held and Ni and Si outermost. In rev-vdW-DF2 it had the lowest surface energy, by only 1 to 3%, of 39 endings of 9 low-index faces that aren't polar, each in its smallest cell, at chemical potentials midway between those of the film's equilibria with its two neighbouring solids. In rev-vdW-DF2's tests of this slab with Cl, CO and an adatom, a finer k-mesh than the energies' moved an energy of adsorption by up to 0.01 eV (0.8%), a wider cell (where the site was the same) by 0.009 eV (0.7%), and more held layers by 0.03 eV (2.3%), where the percentages are of those energies' mean size.", "method": "Plane-wave PAW DFT in our DFT code. rev-vdW-DF2 made the structures and vibrations, from starts that learned potentials proposed, and r²SCAN+rVV10, optB88-vdW and RPBE are single points on those structures. optB88-vdW is close kin to rev-vdW-DF2, so their agreement shows little. RPBE has no dispersion, so it binds large fragments too weakly, to the slab and to each other. A star marks what is adsorbed. Energies are electronic, with no zero-point energy unless they say so. PET-MAD ran with D3 dispersion. The slab is Ni42Si48, with its lowest 51 atoms held, in a cell of 1.16 nm² by 27.5 Å, with a dipole correction. Its k-mesh is 2×2 shifted for structures and 3×3 shifted for energies, which are extrapolated from a Gaussian smearing of 0.2 eV. Each energy had a search for lower electronic states. rev-vdW-DF2's also tested for a magnet, and the other methods have spin only where it found one. But r²SCAN+rVV10, which favours magnets, was tried with spin on this layer in any case. In a bond or a structure the slab's atoms are marked (s) and the layer's (l), and z is from the slab's highest atom under the layer alone. Atoms count as bonded within 1.22 times the sum of their covalent radii plus 0.1 Å, and hollows of different stacking aren't told apart. Wavenumbers are with the slab held still, so by the reduced mass the stretch of a bond to one of its atoms is too low, by up to about half where that atom is much the lighter. The layer is held still too, so the stretch of a heavy atom's bond to one of its light atoms can be several times too low. The layer serves as the surface. Its atoms stay near their places in the lowest arrangement found in which all touch the slab, and none of the slab's moves by over about 1.8 Å. Each energy is taken against that layer alone. Whatever the equation names is added to the whole layer. Whether such a layer would form, or last at a process's temperature, isn't tested here.", "the_layer_alone_in_rev-vdW-DF2": {"copies_by_their_bonds": {"Ni to 1 Ni and 3 Si": 6, "Ni to 2 Ni and 3 Si": 3}, "contacts_of_bonding_length_between_copies": {"Ni–Ni": 9}}, "known_errors": ["Against 9 binding energies of H, O and small molecules on Ru, Rh and Ir, derived from measurements, the mean absolute error was 0.33 eV (29% of the mean size) in rev-vdW-DF2, 0.49 (43%) in r²SCAN+rVV10, 0.33 (29%) in optB88-vdW and 0.29 (25%) in RPBE. In rev-vdW-DF2, all of them were too strong. RPBE's error is mostly that of NH₃ and two alkanes, which it binds too weakly or not at all. In rev-vdW-DF2, 7 differences between them of over 0.2 eV (0.61 on average) were 25% off, and 100% had the right sign. So rev-vdW-DF2 missed our pass mark (0.2 eV and 25%, with differences under 50% off and 85% right in sign). Trends between faces are barely tested. No measured case had a halogen, a precursor or a large ligand, or was on Mo or a compound.", "That check is of clean faces. Among spectators only two values were checked, water's binding among O on Ru and CO's barrier to burning among O on Rh (with 0.44 of a layer, against the measured 0.5), and the mean absolute error was 0.18 eV (20% of the mean size) in rev-vdW-DF2, 0.33 (37%) in r²SCAN+rVV10, 0.18 (21%) in optB88-vdW and 0.27 (30%) in RPBE. These are too few for a pass.", "A lower arrangement may exist. A fragment that is no step's reactant has seldom had such a start.", "Of 161 random states and tops on covered faces, a search twice as long from another seed found one lower by over 0.1 eV for 29 (18%), by 1.12 eV at most, and only a higher one for 25. It found one for 1 of the 2 that had none.", "In 14 random cases with no spin in the narrower cells, VASP's r²SCAN+rVV10 gave the saddles' heights over their two ends within 0.008 eV of this program's on average (1.0% of their mean size), and 0.04 eV at worst."], "search": "The learned potential PET-MAD relaxed 112 starts, and then 64 changes to the lowest. The starts brought the free molecule down onto the layer, and as that could bond its centre to the surface, 48 more were docked. Another learned potential relaxed the lowest again, with more starts. DFT relaxed 5 of the proposed structures.", "reaction": "SiH3N(CH3)2(g) → SiH3N(CH3)2*", "its_energy_eV": {"covered": {"rev-vdW-DF2": -2.35, "r²SCAN+rVV10": -2.81, "optB88-vdW": -2.25, "RPBE": -1.16, "range": "1.65 eV, 77% of their mean size (0.56 eV without RPBE)", "signs": "agree"}}, "in_rev-vdW-DF2": {"bonded": "N to 1 Ni; Si to 2 Ni; H to 1 Ni (×2)", "bonds_to_the_slab_Å": {"N5–Ni(l)": [2.12], "Si10–Ni(l)": [2.19, 2.34], "H11–Ni(l)": [1.59], "H13–Ni(l)": [1.57]}, "own_bonds_Å": {"C1–N5": 1.48, "N5–C6": 1.48, "N5–Si10": 1.83, "Si10–H11": 1.71, "Si10–H12": 1.5, "Si10–H13": 1.72}, "bader_charge_e": 0.05, "bader_charges_e": {"C1": 0.29, "N5": -1.33, "C6": 0.29, "Si10": 2.24}, "work_function_eV": {"the_layer_alone": 4.85, "with_it": 4.23}, "wavenumbers_cm-1": "81 101 145 165 179 248 256 303 315 358 396 423 553 592 622 766 896 1014 1029 1057 1081 1103 1140 1210 1387 1410 1421 1434 1439 1451 1529 1622 2115 2886 2897 2962 2976 2991 3021", "structure_Å": "C1 0.00 0.00 3.81; H2 0.94 -0.53 3.61; H3 0.07 0.49 4.80; H4 -0.82 -0.73 3.84; N5 -0.27 0.99 2.74; C6 -1.54 1.69 3.03; H7 -2.37 0.97 3.04; H8 -1.49 2.20 4.01; H9 -1.74 2.44 2.25; Si10 1.17 2.09 2.48; H11 0.65 3.65 2.01; H12 1.65 2.51 3.84; H13 2.36 0.85 2.31; Ni(l) -0.20 -0.07 0.91; Ni(l) 1.30 3.43 0.57; Ni(l) 2.11 1.08 0.77"}, "notes": ["So that value says nothing of the layer's effect, and isn't given."], "doubts": ["Some of these results are doubtful; see the notes after them."], "notes_on_the_results": {"doubts": ["In rev-vdW-DF2 2 of 5 starts of SiH3N(CH3)2* didn't stay as they were. The lowest of those became SiHN(CH3)2* + 2 H*, 0.40 eV below the given state, which may be short-lived.", "On PET-MAD 93 of 112 starts of SiH3N(CH3)2* broke up, so it may split as it lands. Its state is only the lowest that stayed whole."]}, "run_times": ["a search for a fragment's layers with the learned potential PET-MAD (117 atoms): 2,787 s on 16 vCPUs (AMD EPYC).", "anneals by molecular dynamics, and relaxations with a learned potential, and not DFT (99 atoms): 106 s on one shared H100.", "relaxations with a learned potential, and not DFT, 2 runs (99 to 112 atoms): 1 to 20 s each on one shared H100.", "rev-vdW-DF2 relaxation of a slab in our DFT code, 10 runs (99 to 112 atoms): 80 to 671 s each on 16 vCPUs (AMD EPYC, Intel Xeon).", "rev-vdW-DF2 single point on a slab in our DFT code, with a search for lower electronic states, 4 runs (99 to 112 atoms): 62 to 1,113 s each on 16 vCPUs (AMD EPYC, Intel Xeon).", "a search for a fragment's poses with the learned potential PET-MAD (112 atoms): 1,397 s on 16 vCPUs (Intel Xeon).", "r²SCAN+rVV10 single point on a slab in our DFT code, with a search for lower electronic states, 3 runs (99 to 112 atoms): 191 to 416 s each on 16 vCPUs (AMD EPYC, Intel Xeon).", "optB88-vdW single point on a slab in our DFT code, with a search for lower electronic states, 2 runs (99 to 112 atoms): 49 to 180 s each on 16 vCPUs (AMD EPYC, Intel Xeon).", "RPBE single point on a slab in our DFT code, with a search for lower electronic states, 2 runs (99 to 112 atoms): 40 to 64 s each on 16 vCPUs (AMD EPYC).", "rev-vdW-DF2 force constants of an adsorbate by finite differences in our DFT code, 3 runs (112 atoms): 603 to 618 s each on 16 vCPUs (AMD EPYC, Intel Xeon).", "r²SCAN+rVV10 single point on a slab in our DFT code, with a search for lower electronic states (112 atoms): 693 s on 32 vCPUs (Intel Xeon)."]}